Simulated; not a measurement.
{"formula": "In(SeO3)(OH)", "space_group": "P-1", "property": "point defect", "of": {"defect": "Cl on O's site", "site": ["O", "2i", 0.3549, 0.8826, 0.3148]}, "method": {"name": "HSE06 supercell at one k-point, with the atoms held where r²SCAN left them after a search in PBEsol, and corrected for its size", "program": "VASP 6.6.1, with our DFT code for the band gap and the permittivities, and pydefect 0.10.1 for the correction"}, "notes": ["Only the nearest neighbours are listed, so longer bonds may be left out.", "The remaining notes are on the crystal's structure and ground state.", "The gap in r²SCAN is typically 20 to 30% too narrow, by our tests."], "caution": "Some of these results are doubtful; see the notes after them.", "structure": {"cell": {"a": 5.686, "b": 8.051, "c": 8.171, "alpha": 87.96, "beta": 79.69, "gamma": 83.1}, "sites": [["In", "2i", 0.1075, 0.0211, 0.1857], ["In", "2i", 0.308, 0.6853, 0.4862], ["H", "2i", 0.1564, 0.2393, 0.3918], ["H", "2i", 0.4873, 0.0792, 0.6972], ["Se", "2i", 0.102, 0.3596, 0.765], ["Se", "2i", 0.4285, 0.7297, 0.8817], ["O", "2i", 0.0082, 0.2146, 0.3598], ["O", "2i", 0.1432, 0.1565, 0.7074], ["O", "2i", 0.151, 0.5647, 0.3056], ["O", "2i", 0.1677, 0.8656, 0.959], ["O", "2i", 0.3269, 0.4367, 0.615], ["O", "2i", 0.3549, 0.8826, 0.3148], ["O", "2i", 0.36, 0.1806, 0.0469], ["O", "2i", 0.4737, 0.7852, 0.678]], "relaxed_in": "r²SCAN", "starting_structure": "a calculated one from the Materials Project"}, "values": {"host_band_gap_eV": 5.17, "stable_charges": [1, -1], "further_charges_may_be_stable": true, "transition_levels": [{"charges": "+1/-1", "above_valence_band_eV": 3.29, "below_conduction_band_eV": 1.87}]}, "ground_state": {"method": "r²SCAN", "program": "our DFT code", "energy_above_hull_meV_per_atom": 0, "magnetic_order": "none"}, "notes_on_the_results": {"notes": ["Charges from +1 to −1 were calculated, in a supercell of 84 atoms whose images lie 10.4 Å apart. There, at one mean-value k-point, away from Γ, VASP relaxed 13 defect structures with PBEsol, and then, with r²SCAN, the best at each charge that the defect held. A relaxation stops, often at its first step in the second functional, once it is predicted to gain under 4 meV more in the first or 8 meV in the second, and that gain is counted. One that runs out of steps may have up to 50 meV left. The size correction (after Kumagai and Oba) uses a static permittivity of 6.8 to 9.3 by axis. Of three sites it is on the one that is lowest at a charge of +1, by 0.09 and 0.31 eV in PBEsol. Its other charges were started only there, and on another site its levels may differ. Of the eight sites that O has, only three were calculated.", "VASP then ran HSE06 on three of the defect's structures and on the perfect cell, with the atoms held. Those are the states that were stable in r²SCAN or might become so, and the hybrid hasn't tested any other charge. The valence-band top is the perfect cell's highest level, moved by r²SCAN's step from its k-point to the true top, and the gap of 5.2 eV is HSE06's by our DFT code.", "As the Fermi level rises through the gap, the defect's charge goes from +1 to −1. (+1/−1) lies 3.29 eV above the valence-band top and 1.87 eV below the conduction-band bottom. It takes more than one electron at once, but there the charge 0 lies 0.07 eV higher, so near that a negative U isn't shown.", "Counting from the valence-band top, the study from r²SCAN's energies, in the same gap, has (+1/0) at 3.15 eV; (0/−1) at 3.21 eV.", "At a charge of +1, it has 1 H at 1.88 Å and 2 In at 2.47 to 2.53 Å, where O had 1 H at 0.97 Å and 2 In at 2.09 Å, and lies 0.7 Å off the site, and one H atom has moved 1.1 Å away from the defect's site. At a charge of −1, it has 1 H at 2.37 Å and 2 In at 2.47 to 2.53 Å, where O had 1 H at 0.97 Å and 2 In at 2.09 Å, and lies 0.5 Å off the site, and one H atom has moved 2.0 Å away from the defect's site.", "At a charge of −1 at least one starting structure didn't settle, or rearranged the whole cell, and is left out.", "HSE06 often makes so wide a gap too narrow, by a few tenths of an eV or, in the widest, by over 2 eV, so levels may lie further from one edge or both than is given, and one just inside the true gap may be missed.", "The remaining notes are on the crystal's structure and ground state.", "Learned potentials relaxed some other structures of this formula and put them higher, and DFT didn't calculate them, so one may still be lower."], "on_the_method": {"known_error": "Twenty donors' levels were 0.13 eV from measured ones on average, but the eight deeper than 0.1 eV were 0.3 off and the worst 1.2."}}, "run_times": {"this_property": ["Our DFT code, r²SCAN single point (28 atoms, 32 k-points): 9 s on 16 vCPUs (AMD EPYC).", "Our DFT code, HSE06 single point (28 atoms, 18 k-points): 1.7 min on 16 vCPUs (AMD EPYC).", "Our DFT code, r²SCAN single point with band energies (28 atoms, 60 k-points, bands at 4 k-points): 10 s on 16 vCPUs (AMD EPYC).", "Our DFT code, r²SCAN DFPT Γ-point phonons, permittivity and Born charges with their ground state (28 atoms, 32 k-points, further k-points of its own for the field's response): 90 s on 16 vCPUs (AMD EPYC).", "pydefect, finite-size charge corrections, 14 runs: 2 to 3 s each on 4 vCPUs (AMD EPYC), summing to 37 s.", "Its runs, timed or not, include those on the perfect crystal, and the semilocal search for the defect's structures."]}}